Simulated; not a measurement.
{"material": "amorphous Hf₄₈Nb₂₂La₂₀Ba₁₀ oxide", "nominal_atomic_percent": {"Ba": 3.44, "Hf": 16.49, "La": 6.87, "Nb": 7.56, "O": 65.64}, "how_its_cells_were_made": "The learned potential PET-MAD-S 1.6 cooled 6 melts of about 98 atoms (starting temperature 4300 to 4500 K) at 95 to 99 K/ps, with its pressure corrected to DFT's, to 45% of their starting temperature, and then to 300 K in a few ps. VASP, in r²SCAN+rVV10 without spin, then relaxed each glass's atoms and volume at 0 K. Springs kept the hot anions from pairing. So fast a quench leaves more disorder than a real glass has, and the composition may really crystallise or unmix.", "cell": "Number 1 of 6. One cell's values scatter about the glass's.", "atoms_in_the_cell": {"Ba": 3, "Hf": 16, "La": 7, "Nb": 7, "O": 63}, "structure": {"method": "A learned potential's quench, last relaxed in r²SCAN+rVV10 by our DFT code.", "cubic_cell_side_angstrom": 10.981, "positions_angstrom": {"Ba": [[2.04, 4.17, 10.26], [5.08, 4.74, 5.05], [2.96, 0.35, 6.68]], "Hf": [[6.68, 8.4, 5.92], [9.34, 4.11, 10.42], [0.68, 9.31, 9.11], [6.0, 10.44, 8.26], [9.62, 9.93, 6.65], [3.93, 8.98, 3.46], [3.63, 8.39, 10.67], [3.34, 7.81, 7.33], [9.25, 2.33, 4.65], [10.88, 1.65, 7.95], [8.53, 7.8, 9.25], [6.95, 6.45, 1.1], [1.21, 3.87, 5.85], [5.49, 0.11, 0.55], [10.67, 3.18, 2.08], [5.93, 2.57, 9.23]], "La": [[8.93, 5.82, 4.25], [3.1, 1.98, 3.2], [8.15, 9.47, 2.88], [9.0, 0.38, 10.53], [8.19, 4.51, 7.28], [6.96, 2.87, 1.97], [0.38, 7.67, 1.3]], "Nb": [[0.19, 6.4, 7.9], [5.87, 0.58, 4.49], [5.19, 5.62, 8.64], [3.99, 5.83, 1.84], [0.26, 10.79, 3.79], [1.73, 0.4, 0.5], [1.26, 7.57, 4.74]], "O": [[10.67, 3.04, 9.35], [4.33, 9.4, 1.48], [1.35, 4.98, 7.74], [4.3, 6.07, 6.99], [5.67, 2.16, 0.19], [8.47, 8.91, 5.27], [0.53, 10.58, 7.48], [5.09, 6.89, 0.5], [0.51, 0.4, 9.93], [5.87, 4.06, 7.64], [5.8, 5.02, 2.26], [7.37, 10.78, 1.16], [7.78, 7.91, 0.05], [3.42, 0.74, 0.02], [5.95, 9.04, 4.11], [10.39, 9.65, 2.33], [10.07, 5.83, 6.4], [6.41, 10.79, 6.17], [1.71, 5.8, 5.09], [5.31, 0.97, 2.46], [4.96, 1.19, 8.14], [6.87, 6.42, 8.82], [5.19, 2.17, 4.9], [7.74, 4.82, 0.43], [10.11, 2.85, 6.48], [2.84, 3.33, 5.01], [3.12, 8.39, 5.35], [9.92, 9.11, 10.26], [3.81, 6.9, 9.24], [7.88, 3.14, 9.22], [4.13, 6.84, 3.37], [9.5, 5.88, 9.11], [1.49, 0.88, 4.64], [7.08, 6.49, 5.79], [8.9, 3.74, 2.99], [7.82, 3.63, 5.25], [7.63, 9.07, 7.88], [4.7, 4.24, 9.85], [7.89, 7.14, 2.69], [0.11, 3.54, 4.12], [3.15, 4.2, 1.98], [5.13, 9.63, 9.97], [1.95, 8.4, 3.12], [4.0, 10.8, 4.3], [1.25, 2.22, 1.08], [6.85, 0.56, 9.69], [1.74, 9.35, 0.1], [0.84, 7.19, 9.55], [10.11, 8.3, 7.88], [2.61, 6.79, 0.84], [1.32, 7.64, 6.9], [9.22, 2.49, 0.72], [0.18, 9.27, 5.1], [10.27, 1.32, 2.96], [2.73, 9.18, 8.75], [5.06, 8.85, 7.21], [1.61, 2.37, 7.29], [1.76, 10.96, 2.33], [9.16, 0.43, 8.0], [10.84, 6.97, 3.53], [7.61, 1.12, 3.83], [9.8, 0.38, 5.19], [10.76, 4.78, 0.8]]}}, "density": {"method": "The volume that VASP's r²SCAN+rVV10 gave after the learned potential's quench.", "known_error": "It was 4% from the measured density (root mean square) in 45 oxide glasses and dense films.", "g_per_cm3": 7.4}, "thermal_conductivity": {"method": "Calculated by the harmonic theory of Allen and Feldman, in r²SCAN+rVV10 without spin, by our plane-wave PAW DFT code. That relaxed the cell's atoms again at its volume, to 0.003 eV/Å, and found its force constants by perturbation theory, at 500 eV and Γ. They were interpolated to 4×4×4 wavevectors, with the long-ranged forces of the Born charges. A mode's diffusivity sums its couplings to the others by the heat flux, and we gave that sum's delta function a Gaussian's standard deviation of 1.1 meV, which is four spacings of the lower half of the modes. The modes have Bose–Einstein statistics, and the structure is frozen at every temperature. Anharmonicity, the long free paths of sound waves, any electrons' heat and a film's interfaces are left out.", "known_error": "It usually reads low, and it failed its check on films. For about 55 bulk oxide glasses at room temperature, it gave a median 0.8 of the measured value, and 0.65 to 1.1 for eight in ten. About a quarter of those were measured as diffusivities, which we multiplied by our own heat capacities. For 19 oxide and nitride films the median was 0.8 too, but that range was 0.5 to 1.6, and it predicted the changes between one laboratory's films no better than assuming none. In–Zn and In–Ga–Zn oxides read 0.45 to 0.75, and no oxide of Hf or Zr could be checked. Other temperatures are nearly unchecked, and the cold values can be much lower still, as Si₃N₄'s was at 100 K.", "cautions": ["Some of these results are doubtful; see the notes after them."], "at_300_k_w_per_m_k": 0.758, "along_x_y_and_z_at_300_k_w_per_m_k": [0.718, 0.765, 0.791], "by_temperature_w_per_m_k": {"100 K": 0.397, "150 K": 0.534, "200 K": 0.635, "250 K": 0.707, "300 K": 0.758, "400 K": 0.822, "500 K": 0.857, "600 K": 0.878}, "notes_on_the_results": {"cautions": ["In this cell, some interpolated modes away from Γ are imaginary, and are left out."]}}, "dielectric_response": {"method": "Perturbation theory in r²SCAN+rVV10 by our DFT code, on a shifted 2×2×2 mesh, with the ions' part from the harmonic modes at Γ. One soft mode can dominate that part in a cell.", "known_error": "These weren't themselves checked against measurements. In 356 oxide cells both constants were a median 2% above those of a method in VASP, whose static constant erred by about 25% against measured oxides. That one was 1.6 to 1.8 times too high for five of nine films with much La or Zr, and only 0.4 to 0.6 of the four highest measured constants, those of Nb₂O₅, SrTa₂O₆, LaLuO₃ and a bismuth borate.", "electronic_dielectric_constant": 4.35, "static_dielectric_constant": 22.9, "mean_born_charges_e": {"Ba": 2.93, "Hf": 5.02, "La": 4.3, "Nb": 5.52, "O": -2.51}}, "run_times": ["r²SCAN+rVV10 relaxation, perturbation theory with a field and Allen–Feldman sums in our DFT code (96 atoms): 706 s on 16 vCPUs (AMD EPYC)."]}